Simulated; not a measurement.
{"formula": "InGaGeF6", "space_group": "P3m1", "property": "Bader charges", "method": {"name": "r²SCAN+rVV10, with Bader's analysis of the density", "program": "our DFT code", "known_error": "In our tests on over 100 crystals, our DFT code's and VASP's mean charges of an element differed by 0.01 e in the median, and by about 0.3 e at most, in perchlorates, where our DFT code's match a calculation with all the electrons."}, "notes": ["A Bader charge is not an oxidation state: in a salt it's usually smaller, and in an alloy it also counts how the atoms share the space.", "Our own script averages the atoms' charges, and gives any maximum of the density on a bond between two like atoms of a non-metal or metalloid to those atoms.", "The remaining notes are on the crystal's structure and ground state.", "The gap of a halide in r²SCAN+rVV10 is typically 25 to 35% too narrow, by our tests."], "values": {"mean_charges_e": {"In": 0.96, "Ga": 2.19, "Ge": 1.53, "F": -0.78}, "mean_basin_volumes_Å3": {"In": 29.9, "Ga": 6.6, "Ge": 18.0, "F": 15.0}}, "structure": {"cell": {"a": 5.562, "c": 5.482}, "sites": [["In", "1a", 0, 0, 0], ["Ga", "1b", "1/3", "2/3", 0.4904], ["Ge", "1c", "2/3", "1/3", 0.4822], ["F", "3d", 0.1705, 0.8295, 0.3146], ["F", "3d", 0.5025, 0.4975, 0.6935]], "relaxed_in": "r²SCAN+rVV10", "starting_structure": "a calculated one from the Alexandria database"}, "ground_state": {"method": "r²SCAN+rVV10", "program": "our DFT code", "energy_above_hull_meV_per_atom": 180, "magnetic_order": "none"}, "notes_on_the_results": {"notes": ["The remaining notes are on the crystal's structure and ground state.", "The crystal's relaxation began in space group P3 with 9 atoms in the primitive cell, and ended within 0.03 Å of the higher symmetry of space group P3m1."]}, "run_times": {"this_property": ["Our DFT code, r²SCAN+rVV10 single point with Bader charges (9 atoms, 324 k-points): 30 s on 4 vCPUs (AMD EPYC)."]}}